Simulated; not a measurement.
{"formula": "Cu3MgFe2O8", "space_group": "R-3m", "property": "lattice thermal conductivity", "of": {"temperature_K": 300}, "method": {"name": "the phonons' Boltzmann equation with three-phonon, four-phonon and isotope scattering but none by electrons or spins, and wave-like tunnelling between branches, on forces from r²SCAN+U", "program": "The DFT code, phono3py 4.13 and FourPhonon 1.3, with our own scripts for the force constants", "known_error": "In our test on six metals, against the lattice's part in published calculations that have the electrons' scattering, three came within 15% and three were about 2 to 4 times too high, and four carbides and nitrides that we checked for their high values were 4 to 9 times too high."}, "notes": ["The conductivity is a mean over directions, for the perfect lattice as it is at 0 K, whether or not that survives to this temperature.", "The force constants were fitted to the forces in 86 randomly displaced supercells, without the long-range forces of Born charges, which need a gap.", "The forces are those of the ferrimagnetic state that was calculated, at 0 K. Heat that the spins carry is left out, and so is their scattering of phonons. That scattering would lower the lattice's part, above all where the spins are disordered.", "The strongest bonds set the cubic forces' share, which says little of a loosely held atom.", "The carriers' medians are weighted by the heat that each mode carries, and that of the free path needn't be the product of the other two. These medians follow whichever modes still carry the heat, so more scattering can raise them.", "Branches are counted from the lowest at each wavevector.", "The phonons' mesh has 729 wavevectors, and a listed mode's share of the heat is that of all its equivalent wavevectors together. The modes nearest Γ also stand for the longer waves that the mesh misses, so their shares, and those of the lowest frequencies, depend on the mesh.", "Tunnelling between branches is in the conductivity, and is left out of the shares of the heat and of the medians.", "The crystal is taken as perfectly ordered, and any mixing of its elements on one kind of site, as in a solid solution, would usually lower the conductivity, and greatly if their masses differ widely.", "An element's sites are numbered in the order in which the structure lists them.", "The heat capacity and the diffusivity too are the vibrations' alone.", "The supercells' electrons are smeared by 0.2 eV, which weakens any anomaly that comes from the Fermi surface.", "Wavevectors q are in the reciprocal axes of the conventional cell.", "The remaining notes are on the crystal's structure and ground state.", "r²SCAN binds monovalent Cu in oxides too weakly against divalent Cu and the metal, by about 0.1 eV for each Cu atom in our test against measurement. So it makes Cu₂O unstable against CuO and Cu, though the real one is stable.", "r²SCAN+U can choose the wrong magnetic order, or give one to a crystal that really has none."], "caution": "Some of these results are doubtful; see the notes after them.", "structure": {"cell": {"a": 5.864, "c": 14.327}, "sites": [["Cu", "9d", 0.5, 0, 0.5], ["Mg", "3a", 0, 0, 0], ["Fe", "6c", 0, 0, 0.3794], ["O", "6c", 0, 0, 0.2479], ["O", "18h", 0.158, 0.842, 0.089]], "relaxed_in": "r²SCAN+U (U = 2.5 eV on Fe)", "starting_structure": "a calculated one, made by putting other elements into a structure from the Materials Project or the Crystallography Open Database and relaxing it with the learned potential PET-OMat"}, "values": {"conductivity_W_per_m_K": 10, "conductivity_by_axis_W_per_m_K": {"a": 9.6, "b": 9.6, "c": 11}, "isotopically_pure_conductivity_W_per_m_K": 10, "conductivity_in_100_nm_grains_W_per_m_K": 6.6, "conductivity_by_axis_within_one_100_nm_grain_W_per_m_K": {"a": 6.4, "b": 6.4, "c": 7.1}, "frequency_below_which_heat_is_carried_in_100_nm_grains_cm-1": {"50%": 105, "90%": 237}, "percent_of_heat_by_the_lowest_three_branches_in_100_nm_grains": 69, "lattice_thermal_diffusivity_mm2_per_s": 3.2, "isochoric_heat_capacity_MJ_per_m3_K": 3.18, "heat_carriers": {"median_free_path_nm": 38, "median_speed_km_per_s": 3.7, "median_lifetime_ps": 8.8, "percent_of_heat_capacity_that_carries_half_the_heat": 0.85}, "frequency_below_which_heat_is_carried_cm-1": {"50%": 81, "90%": 211}, "percent_of_heat_by_frequency_cm-1": {"0 to 50": 18, "50 to 100": 41, "100 to 150": 22, "150 to 200": 7, "200 to 250": 6, "250 to 300": 2, "over 300": 4}, "percent_of_heat_by_branch": {"1": 17, "2": 37, "3": 25, "4": 2, "5": 2, "6": 2, "7 to 42": 15}, "modes_that_carry_the_most_heat": [{"branch": 3, "at": "q = (1/9, 0, 0)", "equivalent_wavevectors": 6, "frequency_cm-1": 53, "speed_km_per_s": 7.3, "lifetime_ps": 32, "percent_of_heat": 7.4}, {"branch": 2, "at": "q = (1/9, 0, 1/3)", "equivalent_wavevectors": 6, "frequency_cm-1": 42, "speed_km_per_s": 4.1, "lifetime_ps": 65, "percent_of_heat": 4.4}, {"branch": 2, "at": "q = (1/9, 0, 0)", "equivalent_wavevectors": 6, "frequency_cm-1": 26, "speed_km_per_s": 3.7, "lifetime_ps": 67, "percent_of_heat": 3.9}, {"branch": 1, "at": "q = (0, 1/9, 1/3)", "equivalent_wavevectors": 6, "frequency_cm-1": 41, "speed_km_per_s": 4.0, "lifetime_ps": 49, "percent_of_heat": 3.2}, {"branch": 3, "at": "q = (0, 0, 1/3)", "equivalent_wavevectors": 2, "frequency_cm-1": 58, "speed_km_per_s": 7.4, "lifetime_ps": 32, "percent_of_heat": 3.0}, {"branch": 3, "at": "q = (1/9, 0, 1/3)", "equivalent_wavevectors": 6, "frequency_cm-1": 78, "speed_km_per_s": 7.0, "lifetime_ps": 12, "percent_of_heat": 2.3}, {"branch": 2, "at": "q = (0, 1/9, 1/3)", "equivalent_wavevectors": 6, "frequency_cm-1": 42, "speed_km_per_s": 3.9, "lifetime_ps": 38, "percent_of_heat": 2.3}, {"branch": 2, "at": "q = (1/9, 1/9, 1/3)", "equivalent_wavevectors": 12, "frequency_cm-1": 56, "speed_km_per_s": 3.7, "lifetime_ps": 21, "percent_of_heat": 1.9}], "heat_capacity_weighted_anharmonic_linewidth_percent_of_frequency": 2.3, "cubic_forces_at_classical_thermal_displacements_percent_of_harmonic": 20, "four_phonon_percent_of_heat_carrying_phonons_scattering": 4, "tunnelling_percent_of_conductivity": 6}, "ground_state": {"method": "r²SCAN+U", "program": "dft", "energy_above_hull_meV_per_atom": 21, "magnetic_order": "ferrimagnetic"}, "notes_on_the_results": {"notes": ["In r²SCAN+U the crystal has no gap, or one of under 0.1 eV. Heat that electrons carry, which is most of a good metal's, is left out, and so is their scattering of phonons. In our test, InAs, InSb and black phosphorus, whose calculated gaps are under 0.1 eV, came within 13% of their measured conductivities. Cu, TiC and θ-TaN came within 15% of the lattice's part in published calculations that have that scattering, but W was 4 times as high. Al was about 2 to 3.5 times as high as published even without it. TiN, HfN, TaC and NbC, which were checked for their high values, were 4 to 9 times as high as published lattice parts.", "The conductivity would be 5% higher without four-phonon scattering, and 1% lower in the relaxation-time approximation.", "Our own correction for the longest sound waves, which phono3py's mesh samples poorly, gives 12% of the conductivity.", "The grains' walls are taken to scatter every phonon. The conductivity in grains includes 0.60 W/(m K) of tunnelling, which was calculated again with the walls' scattering added to the modes' widths. The values by axis within one grain include tunnelling.", "Tunnelling isn't calculated again for the mean values without four-phonon scattering and with one isotope of each element, but is held at 0.60 W/(m K).", "By the fitted force constants, the lowest optical mode at Γ is 160 cm⁻¹, moving the atoms mostly perpendicular to c, with 50% of its kinetic energy on O (31% on O1 and 19% on O2) and 50% on Fe; and the lowest mode of the waves that double the cell, at q = (1/2, 0, 1/2), is 96 cm⁻¹, moving the atoms mostly perpendicular to c, with 45% of its kinetic energy on Cu, 30% on O (20% on O2) and 17% on Fe. A mode can be low because its atoms are heavy, so these shares needn't show which atom is held most loosely.", "A separate calculation of its harmonic spectrum, by frozen waves, found no imaginary mode at its own wavevectors.", "The remaining notes are on the crystal's structure and ground state.", "The crystal comes out as a metal with its U, which suits insulators: a U favours moments, and an order of charges or orbitals that would open a gap can be missed."]}, "run_times": {"this_property": ["Drawing of randomly displaced supercells: 2 s on 4 vCPUs (AMD EPYC).", "r²SCAN+U single point, 90 runs (spin-polarised): from 39 s (42 atoms, 45 k-points) to 3.0 min (70 atoms, 72 k-points) on 16 vCPUs, summing to 2.0 h.", "phono3py and FourPhonon, phonon Boltzmann transport with three-phonon scattering and randomly sampled four-phonon processes, after a fit of force constants to given forces (14 atoms, 729 three-phonon q-points): 5.2 min on 16 vCPUs (Intel Xeon).", "Together these used 33 vCPU-hours."]}}